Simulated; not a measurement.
{"material": "amorphous Ge₄₂Se₅₈", "family": "selector and phase-change alloys", "design": {"base": "Se", "second": "Ge", "second_percent": 42, "third": null, "third_percent": 0, "fourth": null, "fourth_percent": 0}, "nominal_atomic_percent": {"Ge": 42.0, "Se": 58.0}, "method": "One cell of this glass, which learned potentials quenched from the melt and DFT then relaxed. One cell's values scatter about the glass's. The melts were cooled under a load, which was chosen to bring six trial glasses near their measured densities. So fast a quench leaves more disorder than a real glass has, and the composition may really crystallise or unmix. VASP then calculated the cells in r²SCAN+rVV10 at one k-point, without spin. A cell counts as relaxed if no force is over 0.15 eV/Å. A learned potential proposes how the ions follow a strain or a field, and directions in which it slides are pinned. That can leave one cell's modulus a fifth too high. The moduli are Voigt's averages, an upper bound. Neighbours are counted within 0.4 Å of the sum of their covalent radii but not across four-membered rings, and their means are over the atoms. The mean bond length averages each kind of bond's median. The formation energy is from the elements' crystals and molecules, whose runs had their own cutoff and k-meshes, with no correction. The electrons' responses are plain r²SCAN's. The spectrum is of independent electrons on a finer mesh, with the empty bands raised by HSE06's shift. Tauc's line is fitted where α is 100,000 to 400,000 per cm. The index is at 1550 nm, from that spectrum alone. The index leaves out the defects' absorption, below the Tauc gap or under 0.25 eV in r²SCAN. A nearly gapless cell's index can be a fifth from the others'.", "check_against_measurements": {"summary": "Against measurements on chalcogenide films and glasses, this method's mean error, and its root-mean-square error in a change, were: density 3% low and 4% (32 cases, and 1 with no value); Young's modulus 14% low and 20% (32 cases); index 7% high and 11% (18 cases); dielectric constant κ 4% high and 24% (8 cases, and 2 with no value); Tauc gap 22% low and 29% (27 cases). Over amorphous materials of all sorts, they were 1% high and 2% for 50 bond lengths, and 1% high and 13% for 53 coordination numbers. Between like materials the Tauc gap did no better than predicting no change. There were too few cases to judge dielectric constant κ. No formation energy or thermal conductivity was compared.", "properties": {"density": {"bar": "met", "least_change_taken_as_resolved": "10%"}, "Young's modulus": {"bar": "missed, with an error in a change of 20%, against a bar of 13% and 44% for predicting no change", "least_change_taken_as_resolved": "22%"}, "refractive index": {"bar": "missed, with an error in a change of 11%, against a bar of 3.5% and 22% for predicting no change", "least_change_taken_as_resolved": "13%"}, "mean bond length": {"bar": "missed, with an error in a change of 2.7% among films, against a bar of 2% and 22% for predicting no change", "least_change_taken_as_resolved": "4%"}, "mean coordination number": {"bar": "missed, with an error in a change of 13% (15% among films), against a bar of 10% and 69% for predicting no change", "least_change_taken_as_resolved": "17%"}}, "failed": {"Tauc gap, between like materials": "an error in a change of 29%, against a bar of 9% and 24% for predicting no change"}}, "atoms_in_the_cell": {"Ge": 42, "Se": 58}, "density_g_per_cm3": 4.462, "youngs_modulus_gpa": 21.517, "mean_coordination": 2.82, "mean_bond_length_angstrom": 2.428, "formation_energy_ev_per_atom": -0.168, "static_dielectric_constant": 13.382, "refractive_index": 2.85, "tauc_gap_ev": 1.256, "bulk_modulus_gpa": 16.074, "shear_modulus_gpa": 8.425, "electronic_dielectric_constant": 7.756, "hse06_gap_between_levels_at_gamma_ev": 1.371, "failures": [], "structure_from_the_learned_potential": {"cubic_cell_side_angstrom": 14.013, "positions_angstrom": {"Ge": [[6.62, 2.96, 7.988], [13.634, 0.071, 2.629], [3.122, 6.674, 5.661], [7.428, 0.706, 13.242], [1.605, 11.509, 9.68], [11.704, 0.149, 10.495], [8.852, 13.347, 2.043], [8.504, 3.272, 0.612], [10.19, 10.404, 3.611], [3.989, 3.21, 10.171], [4.92, 9.041, 12.689], [11.386, 5.577, 3.35], [10.129, 2.773, 8.792], [5.577, 4.664, 2.201], [3.68, 4.065, 6.699], [4.428, 10.028, 6.287], [2.46, 13.768, 10.77], [9.949, 12.222, 5.416], [13.411, 9.377, 11.529], [12.135, 6.606, 9.256], [0.288, 5.692, 13.077], [1.059, 2.243, 12.169], [12.958, 10.454, 1.073], [5.599, 10.437, 9.779], [0.07, 3.683, 4.363], [5.744, 1.546, 2.505], [10.045, 6.863, 6.706], [8.289, 13.489, 9.697], [12.4, 4.515, 11.877], [1.778, 9.872, 4.402], [2.646, 0.648, 4.676], [11.824, 2.289, 2.446], [9.898, 7.013, 10.39], [0.721, 11.942, 5.734], [1.78, 8.303, 0.215], [5.619, 12.086, 11.608], [8.888, 8.269, 3.325], [7.472, 7.481, 0.702], [5.74, 6.077, 8.751], [2.278, 5.564, 2.668], [11.512, 12.913, 7.443], [7.888, 9.865, 7.181]], "Se": [[7.581, 3.039, 2.972], [6.671, 5.363, 0.046], [1.373, 10.433, 1.041], [4.744, 11.679, 7.986], [12.326, 6.365, 6.858], [9.479, 1.384, 10.85], [10.133, 4.982, 11.86], [4.949, 1.315, 4.73], [6.202, 8.409, 6.285], [2.085, 13.638, 2.659], [4.02, 11.011, 4.232], [10.435, 12.098, 9.48], [4.885, 0.176, 10.877], [7.892, 12.442, 12.199], [9.141, 6.119, 4.572], [6.652, 4.013, 10.111], [11.897, 9.1, 13.32], [6.588, 8.287, 2.75], [3.99, 7.464, 0.177], [2.41, 13.415, 6.66], [13.581, 11.645, 7.854], [2.19, 4.266, 12.833], [4.459, 2.743, 1.013], [7.812, 9.681, 9.529], [12.924, 13.122, 4.743], [0.186, 11.549, 11.674], [1.107, 2.146, 5.78], [12.62, 12.738, 0.824], [8.443, 1.678, 7.289], [1.89, 0.269, 13.096], [10.14, 9.232, 6.782], [4.504, 1.879, 8.003], [6.153, 4.782, 6.512], [12.374, 9.48, 3.179], [7.683, 12.002, 6.238], [9.263, 11.101, 1.493], [9.488, 0.211, 4.132], [6.455, 13.486, 1.505], [10.698, 4.295, 1.303], [4.313, 11.232, 13.389], [3.445, 7.606, 3.434], [7.274, 8.816, 12.762], [0.801, 5.978, 4.665], [11.721, 3.448, 4.786], [13.54, 4.73, 9.83], [9.718, 0.71, 0.339], [13.206, 8.746, 9.283], [4.145, 8.696, 10.458], [0.353, 6.731, 1.304], [1.222, 7.73, 11.927], [12.762, 2.34, 12.745], [8.777, 5.893, 8.41], [1.441, 1.81, 9.85], [0.122, 3.338, 2.056], [2.377, 8.877, 6.791], [9.786, 7.586, 1.215], [3.232, 5.247, 8.902], [12.045, 1.18, 8.119]]}}, "structure_relaxed_by_dft": {"cubic_cell_side_angstrom": 14.161, "positions_angstrom": {"Ge": [[6.807, 3.03, 8.066], [13.67, 14.152, 3.057], [2.973, 6.531, 5.732], [7.689, 0.698, 13.029], [1.86, 11.65, 10.048], [11.798, 0.049, 11.072], [8.762, 13.471, 2.048], [8.525, 3.143, 0.503], [10.264, 10.659, 3.549], [4.204, 3.241, 10.284], [5.034, 8.987, 12.798], [11.409, 5.58, 3.196], [10.158, 2.818, 9.177], [5.672, 4.642, 2.115], [3.758, 4.061, 6.802], [4.444, 9.944, 6.361], [2.519, 13.995, 11.018], [9.961, 12.355, 5.491], [13.565, 9.618, 11.666], [12.269, 6.919, 9.251], [0.289, 5.882, 13.15], [1.072, 2.423, 12.253], [13.087, 10.601, 1.091], [5.609, 10.514, 9.838], [14.083, 3.641, 4.278], [5.77, 1.514, 2.411], [10.156, 7.035, 6.648], [8.566, 13.216, 9.904], [12.553, 4.784, 11.909], [1.647, 9.98, 4.751], [2.646, 0.715, 4.658], [11.858, 2.228, 2.339], [9.98, 7.252, 10.281], [0.911, 12.06, 6.159], [1.848, 8.455, 0.226], [5.629, 12.131, 11.716], [8.977, 8.484, 3.265], [7.607, 7.488, 0.648], [5.927, 6.15, 8.796], [2.256, 5.505, 2.622], [11.754, 13.056, 7.847], [7.874, 10.025, 7.042]], "Se": [[7.654, 2.956, 2.878], [6.731, 5.401, 14.125], [1.366, 10.544, 1.13], [4.687, 11.66, 8.009], [12.483, 6.68, 6.85], [9.459, 1.226, 11.144], [10.343, 5.512, 12.032], [4.846, 1.667, 4.611], [6.279, 8.378, 6.347], [1.985, 13.712, 2.766], [3.939, 10.951, 4.343], [10.786, 12.072, 10.07], [4.964, 0.156, 11.21], [7.942, 12.382, 12.315], [9.238, 6.307, 4.528], [6.907, 4.1, 10.182], [12.036, 9.296, 13.427], [6.664, 8.364, 2.624], [4.038, 7.491, 0.196], [2.618, 13.714, 6.702], [14.154, 12.143, 8.415], [2.18, 4.437, 12.955], [4.635, 2.732, 0.79], [7.896, 10.029, 9.431], [13.088, 12.937, 5.121], [0.269, 11.746, 11.94], [0.972, 2.123, 5.712], [12.734, 12.903, 1.072], [8.689, 1.831, 7.404], [1.836, 0.471, 13.284], [10.178, 9.404, 6.79], [4.735, 1.872, 8.162], [6.22, 4.813, 6.541], [12.38, 9.511, 3.084], [7.52, 11.951, 5.783], [9.26, 11.259, 1.43], [9.586, 0.16, 4.064], [6.372, 13.496, 1.685], [10.648, 4.252, 1.196], [4.388, 11.171, 13.494], [3.491, 7.441, 3.582], [7.383, 8.736, 12.785], [0.701, 5.926, 4.577], [11.719, 3.438, 4.686], [13.637, 5.019, 9.836], [9.753, 0.654, 0.342], [13.333, 9.074, 9.385], [4.323, 8.632, 10.546], [0.402, 6.839, 1.245], [1.241, 7.932, 12.067], [12.881, 2.561, 12.69], [8.972, 5.936, 8.337], [1.635, 1.904, 9.98], [14.151, 3.369, 1.949], [2.422, 8.775, 6.974], [9.906, 7.676, 1.191], [3.416, 5.281, 9.007], [12.13, 1.239, 8.778]]}}, "run_times": ["melt and quench on a learned NEP in LAMMPS, and an anneal on PET-MAD-S 1.6, 6 runs (100 atoms): 879 to 1,271 s each on 4 vCPUs (AMD EPYC).", "r²SCAN+rVV10 relaxation in VASP, 6 runs (100 atoms): 599 to 1,491 s each on 16 vCPUs (AMD EPYC, Intel Xeon).", "r²SCAN response to a field in VASP, 4 runs (100 atoms): 952 to 1,137 s each on 16 vCPUs (Intel Xeon).", "r²SCAN+rVV10 force constants in VASP, 4 runs (100 atoms): 426 to 960 s each on 16 vCPUs (AMD EPYC, Intel Xeon).", "r²SCAN+rVV10 elastic constants in VASP, 6 runs (100 atoms): 595 to 1,159 s each on 16 vCPUs (AMD EPYC, Intel Xeon).", "HSE06 levels in VASP, 4 runs (100 atoms): 144 to 221 s each on 16 vCPUs (AMD EPYC, Intel Xeon).", "r²SCAN optical spectrum in VASP, 4 runs (100 atoms): 330 to 411 s each on 16 vCPUs (Intel Xeon)."]}